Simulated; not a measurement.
{"film": "amorphous In–Ga oxide (In:Ga = 1:2)", "defect": "one added H", "series": "Added H atoms in amorphous In–Ga oxide (In:Ga = 1:2), from site to site", "method": "Plane-wave PAW DFT in our DFT code, at the one k-point (¼, ¼, ¼) and at the film's own fixed lattice. r²SCAN found the structures, with the middle of a smooth cutoff at 330 eV in the searches and then at 540 eV. HSE06, DD-PBE0 and HISS are single points at those structures, at 510 eV. DD-PBE0 has 1/ε∞ = 0.284 of exact exchange, by the film's calculated ε∞, and HISS is a double range-separated hybrid. An even number of electrons was relaxed without spin, and then tested for a lower magnetic state in r²SCAN, but in the hybrids only at saddles with a narrow gap. \"HSE06, relaxed\" is no single point, but has each structure converged again in HSE06. At each charge DFT relaxed starting structures about the site, and for a full shell that stayed there a learned potential proposed more. The lowest form at the site was taken, which needn't be the lowest in the cell. Where hops were searched, it then settled, step by step, into any lower minimum that it reaches with its electrons kept, either over less than 0.2 eV or, if that minimum is no hop away, by a way no higher than its lowest hop. Values are for the settled form unless they say otherwise. H was searched throughout one sphere, of radius 3.5 Å about an O, so its forms lie at different places. At +1 it's a hydroxyl. At −1 it was searched as H⁻ on metal, and separately as a hydroxyl beside two electrons that metals trap within 4.2 Å of the H, and a level takes the lower of those in each method unless it says otherwise. That second search mostly began by drawing two metals together as the O between them made way. It had no learned potential, hops or settling, so how fast its form arises is unknown, and charge 0 wasn't started from it. A formation energy has the Fermi level at the conduction edge, counts O from ½O₂ and H from ½H₂ at rest, and has Kumagai and Oba's correction for a charge's images. A level (q/q′) is the Fermi level at which those charges tie. Levels are counted from the same method's conduction edge in the perfect cell, with its atoms at rest, so a negative one is in the gap and a positive one in the band. That edge is at Γ, from a 2×2×2 mesh. Electrons that spread over more than a quarter of the atoms are the band's, and give no value. Atoms' shares and charges, lengths and harmonic wavenumbers are r²SCAN's. A free energy adds the ideal gas and three modes for each atom that comes or goes, and no other change in the film's vibrations or edges. To see whether the glass itself had relaxed, each full shell's form was undone, with any missing O put back in the best of up to 25 holes. A form one hop away wasn't, and may include such a gain. It's the end of one of the lowest few hops, and others may end lower. In, Ga and Zn count as bonded to O within 2.65, 2.35 and 2.5 Å, and to H within 2.45, 2.2 and 2.25. A bond to O is broken or made if it passes that by 0.15 Å on both sides. Coordinates are in Å from the O, the vacant site, the H or the middle of two H.", "film's_making": "The film is modelled by 8 cubic, periodic and stoichiometric cells of 180 atoms, with no surface and no hydrogen of their own. A learned potential cooled each from a melt, at 10 K/ps from 1,900 to 700 K, at no pressure. r²SCAN relaxed the cells to zero pressure, though a cube keeps a shear stress of about 1 GPa, and aged them: it put a vacancy (neutral, and +2) or a proton at each O, or a hydride beside each metal atom, relaxed, undid that and relaxed again, and kept any form that was over 0.04 eV lower with no O–O or metal–metal bond. A wider search can still find lower ones. A sputtered or ALD film isn't made so, and its structure may differ.", "known_errors": "At 34 sites r²SCAN's search was repeated with twice the effort and another seed. Of their 60 forms, 49 kept their energy within 0.05 eV. Seven came out lower, by up to 0.4 eV (about 30% of r²SCAN's gap), and four higher, by up to 0.75. Forms in five compositions were relaxed again in cells eight times as large, in r²SCAN at the lower cutoff and with no new search. Some bare vacancies then gave their electrons to the band, and fell by 0.4 to 1.5 eV (30% of r²SCAN's gap or more), so the small cell can hold forms that a film wouldn't. They were all three neutral ones whose filled level lay within 0.3 eV of the conduction edge, three of 13 from there to 0.7, and seven of nine at +1 within 0.6, but none of 13 deeper forms. With electrons kept at the defect, 39 levels moved by 0.05 eV (root mean square; 4% of that gap), and 81 formation energies by 0.06, but 20 others, in which more than five atoms move over 0.5 Å, by 0.18 (15%). At the same structures, 16 r²SCAN levels differed in VASP by 0.04 eV, and 40 formation energies by 0.07 (root mean squares; 3 and 5% of the gap). From each method's conduction edge, 29 levels lay on average 0.57 eV higher in r²SCAN than in the RPA with G₀W₀'s edge, and 0.40 higher in HSE06 (19 and 14% of G₀W₀'s gap). DD-PBE0's and HISS's differed from the RPA's by 2 and 5% of it (root mean squares), though their gaps are 17% wider. Those tests were made before the hydroxyl was searched at −1. With about twice the starts its energy stayed within 0.05 eV at 17 of 24 sites, fell at six, by up to 0.3 eV (about 25% of r²SCAN's gap), and rose at one, by 0.4. A site then also starts from the whole cell's other minima, which lowered about one in eight, by a median of 0.3 eV and up to 1.2. Others may be missed by as much. In cells eight times as large, 20 forms with two electrons trapped beside one H were relaxed again too. Five of the nine whose filled level lay over r²SCAN's conduction edge or within 0.3 eV of it gave them to the band, but none of 11 deeper ones. With their electrons kept, their levels moved by 0.05 eV (root mean square; 3% of r²SCAN's gap). With the hydroxyl, 13 r²SCAN levels differed in VASP by 0.02 eV (2% of the gap), and 11 lay on average 0.57 eV over the RPA's, HSE06's 0.36 over, DD-PBE0's 0.04 under and HISS's 0.06 over (19, 12, 1 and 2% of G₀W₀'s gap). The correction for images puts its whole charge at the H, which by a model of two point charges lowers its level by about 0.02 eV.", "lab_check": "We found no measured thermodynamic level or formation energy of this defect in an amorphous film, so those and their trends with composition are unchecked. r²SCAN and HSE06 make H a shallow donor in crystalline ZnO, In₂O₃ and β-Ga₂O₃, as H or muonium is observed to be, while DD-PBE0 and HISS put its (+1/−1) level 0.3 eV under β-Ga₂O₃'s conduction edge. In dense amorphous InGaZnO₄ each method makes the lowest H⁺ stabler than the lowest H⁻ up to the conduction edge, in all eight cells, and in HSE06 no neutral atom was stable at any of 58 sites, as measured carriers and muons imply. A hydroxyl beside two trapped electrons, which was searched after that check, is stabler than the cell's lowest H⁺ at the edge in one of them in DD-PBE0 and HISS, and in none in r²SCAN or HSE06. With no bar set, H⁻'s filled level there (at the 50 or so sites where it stood out from the valence band) was on average 27% shallower in HSE06 than a measured state that grows with H but may be OH's, and 3 to 6% deeper in HISS and DD-PBE0. Five of hydrogen's harmonic wavenumbers in crystalline ZnO and In₂O₃ were 5.3% from measured ones in r²SCAN (root mean square, with the stretches' anharmonicity taken out), which just misses our bar of 5%. HSE06's gap of amorphous InGaZnO₄ is 21% under measured ones, and DD-PBE0's and HISS's are 8 to 9% over.", "cell": {"atoms": "In24 Ga48 O108", "side_Å": 13.11, "film's_density_g/cm³": 5.82}, "site": "cell 7, site 131, an O that was chosen at random, apart from its cell's others", "cell's_gap_eV": {"r²SCAN": 1.77, "HSE06": 2.87, "DD-PBE0": 3.91, "HISS": 3.87, "HSE06, relaxed": 2.91}, "calculated_static_permittivity_in_the_correction": 12.8, "charges": [{"charge": "+1", "starting_structures": "65, of which 15 went to another place or bonding", "hydrogen_is": "a hydroxyl", "hydrogen": [{"nearest_O_Å": 0.995, "next_O_Å": 1.69, "between_those_O_Å": 2.66, "nearest_O's_metals": "Ga at 1.97 Å (4 O), In at 2.21 Å (6 O), In at 2.42 Å (6 O)", "Bader_charge_e": 0.61}], "from_the_chosen_site_Å": 1.81, "film's_change": {"furthest_move": "O by 0.35 Å", "bonds_broken": "1 Ga–O"}, "atoms_within_3.5_Å_xyz": "H 0.00 0.00 0.00; O -0.30 0.46 -0.83; O 0.74 -1.07 1.08; Ga 1.50 1.01 -1.43; O -0.61 1.40 1.97; O -1.87 -1.68 0.01; In -1.67 1.93 0.08; O 2.13 -0.71 -1.32; In -0.79 -1.69 -1.83; Ga -0.95 -1.89 1.61; Ga 1.80 -2.01 -0.07; O 1.94 2.16 -0.08; In 1.25 0.15 2.71; O 0.52 -3.14 -0.80; O -0.68 -0.81 3.20; O -3.10 0.84 1.13", "H's_wavenumbers_cm⁻¹": [3129, 1180, 1076], "formation_energy_eV": {"r²SCAN": -0.34, "HSE06": -0.11, "DD-PBE0": 0.33, "HISS": 0.33, "HSE06, relaxed": -0.08}, "of_which_the_images'_correction_in_r²SCAN_eV": 0.1, "a_lower_form_one_hop_away": {"hop": "the proton moves to another O", "barrier_in_r²SCAN_eV": 1.05, "formation_energy_eV": {"r²SCAN": -0.69, "HSE06": -0.47, "DD-PBE0": -0.03, "HISS": -0.07, "HSE06, relaxed": -0.44}}, "to_add_for_a_free_energy_eV": {"for its H, against 0.05 bar of H₂": {"100 °C": 0.45, "250 °C": 0.58}}}, {"charge": "0", "searched_without": "any start from the hydroxyl beside trapped electrons, which with one electron may be a form too, and the lowest", "starting_structures": "2, of which 2 gave electrons to the conduction band", "no_form": "r²SCAN found none here, and the hybrids weren't tried."}, {"charge": "−1", "searched_as": "H⁻ on metal", "starting_structures": "45, of which 9 went to another place or bonding and 6 gave electrons to the conduction band", "hydrogen_is": "H on metal", "hydrogen": [{"nearest_O_Å": 2.329, "its_metals": "Ga at 1.74 Å (4 O), In at 1.95 Å (5 O), In at 2.45 Å (5 O)", "Bader_charge_e": -0.49}], "from_the_chosen_site_Å": 3.38, "film's_change": {"furthest_move": "O by 0.67 Å", "move_over_0.5_Å": "1 O"}, "atoms_within_3.5_Å_xyz": "H 0.00 0.00 0.00; Ga -0.64 0.27 1.60; In -1.58 -0.45 -1.05; O 1.16 -0.21 2.01; O -2.17 0.84 0.62; In 2.42 -0.06 0.36; O 1.72 -1.72 -0.87; O -0.75 1.41 -2.18; O 2.05 1.37 -1.18; O -1.52 -2.42 -0.19; Ga 0.61 2.46 -1.49; O -1.54 -1.24 2.29; O -0.83 -1.42 -2.74; O -0.39 3.20 -0.17; Ga -2.14 2.59 0.18; Ga 0.97 -2.02 -2.57; O -0.81 1.40 3.03", "H's_wavenumbers_cm⁻¹": [1367, 1285, 644], "highest_filled_Kohn–Sham_level_with_over_8%_on_H,_where_near_or_over_the_valence_edge_eV": {"r²SCAN": -1.55, "HSE06": -2.46, "DD-PBE0": -3.46, "HISS": -3.32, "HSE06, relaxed": -2.47}, "formation_energy_eV": {"r²SCAN": 1.08, "HSE06": 0.96, "DD-PBE0": 0.52, "HISS": 0.63, "HSE06, relaxed": 0.92}, "of_which_the_images'_correction_in_r²SCAN_eV": 0.12, "to_add_for_a_free_energy_eV": {"for its H, against 0.05 bar of H₂": {"100 °C": 0.32}}}, {"charge": "−1", "searched_as": "a hydroxyl beside two trapped electrons", "starting_structures": "97, of which 38 gave electrons to the conduction band, 16 went to another place or bonding and 4 trapped their charge elsewhere in the film", "hydrogen_is": "a hydroxyl", "hydrogen": [{"nearest_O_Å": 0.984, "next_O_Å": 1.72, "between_those_O_Å": 2.69, "nearest_O's_metals": "Ga at 1.94 Å (4 O), In at 2.13 Å (6 O)", "Bader_charge_e": 0.62}], "trapped_electrons": {"of_the_highest_filled_level": "Ga with 3 O has 28% (and gains 0.85 e), Ga with 4 O has 12% (and gains 0.27 e)", "closest_of_those_metals": "Ga–Ga at 2.62 Å, against 3.03 in the perfect film"}, "from_the_chosen_site_Å": 3.42, "film's_change": {"furthest_move": "O by 1.29 Å", "move_over_0.5_Å": "7 O, 1 In and 1 Ga", "bonds_broken": "6 In–O and 3 Ga–O", "bonds_made": "3 In–O and 1 Ga–O"}, "atoms_within_3.5_Å_xyz": "H 0.00 0.00 0.00; O 0.79 0.53 0.26; O -1.46 -0.66 -0.63; Ga 2.38 -0.57 0.39; In 0.11 2.20 1.40; O -0.14 0.64 -2.59; Ga -2.51 0.90 -0.78; O -1.91 2.12 0.46; In -0.56 -1.38 -2.49; Ga -2.05 -2.05 0.43; Ga 1.19 -1.50 2.52; O 2.94 0.09 -1.37; O 0.95 -2.60 -1.70; O 0.84 3.12 -0.46; In 1.70 1.42 -2.44; O -0.65 -3.22 0.77", "H's_wavenumbers_cm⁻¹": [3314, 1148, 730], "trapped_electrons'_Kohn–Sham_level_eV": {"r²SCAN": -0.69, "HSE06": -1.31, "DD-PBE0": -2.23, "HISS": -1.87, "HSE06, relaxed": -1.42}, "formation_energy_eV": {"r²SCAN": 1.31, "HSE06": 1.07, "DD-PBE0": 0.63, "HISS": 0.69, "HSE06, relaxed": 1.02}, "of_which_the_images'_correction_in_r²SCAN_eV": 0.03, "relaxed_at_+1,_in_r²SCAN_at_the_lower_cutoff": {"over_the_form_given_at_+1_eV": 0.36, "film's_furthest_atom_from_its_first_place_Å": 1.36}}], "level_(+1/−1)_from_the_conduction_edge_eV": {"r²SCAN": 0.71, "HSE06": 0.54, "DD-PBE0": 0.1, "HISS": 0.15, "HSE06, relaxed": 0.5}, "that_level_with_each_form_at_−1_eV": {"searched as H⁻ on metal": {"r²SCAN": 0.71, "HSE06": 0.54, "DD-PBE0": 0.1, "HISS": 0.15, "HSE06, relaxed": 0.5}, "searched as a hydroxyl beside two trapped electrons": {"r²SCAN": 0.83, "HSE06": 0.59, "DD-PBE0": 0.15, "HISS": 0.18, "HSE06, relaxed": 0.55}}, "that_level_with_the_lower_forms_one_hop_away_eV": {"r²SCAN": 0.89, "HSE06": 0.72, "DD-PBE0": 0.28, "HISS": 0.35, "HSE06, relaxed": 0.68}, "stable_charge_at_the_conduction_edge,_before_any_hop": {"r²SCAN": "+1", "HSE06": "+1", "DD-PBE0": "+1", "HISS": "+1", "HSE06, relaxed": "+1"}, "those_methods_agree_on_it": true, "notes": ["In the second form at −1, the film doesn't go back once the defect is undone, but in r²SCAN stays 0.07 eV over where it began."], "note_on_the_runs": "A run of rough relaxations has up to four, with the time of all and the steps of the longest.", "run_times": ["rough r²SCAN relaxations of a search, in our DFT code, 60 runs (180 to 181 atoms): 87 to 3,257 s each on 4 vCPUs (AMD EPYC, Intel Xeon).", "relaxations with a learned potential, and not DFT, 2 runs (181 atoms): 5 to 6 s each on one shared H100.", "r²SCAN relaxation and single point, in our DFT code, 4 runs (180 to 181 atoms): 176 to 504 s each on 8 vCPUs (AMD EPYC).", "single points in HSE06, DD-PBE0, HISS, with the search for lower states, in our DFT code, 3 runs (181 atoms): 44 to 52 s each on one H100.", "HSE06 relaxation and single point, in our DFT code, 3 runs (181 atoms): 26 to 30 s each on one H100.", "r²SCAN force constants by finite differences, in our DFT code, 3 runs (181 atoms): 216 to 1,555 s each on 8 vCPUs (AMD EPYC, Intel Xeon).", "the molecule H₂ in each method, in our DFT code (2 atoms): 43 s on one H200.", "rough r²SCAN relaxations of a search, in our DFT code (180 atoms): 8 s on one H200.", "r²SCAN relaxation and single point, in our DFT code (180 atoms): 14 s on one H200.", "single points in HSE06, DD-PBE0, HISS, with the search for lower states, in our DFT code (180 atoms): 48 s on one H200.", "HSE06 relaxation and single point, in our DFT code (180 atoms): 20 s on one H200.", "single points in r²SCAN, HSE06, DD-PBE0, HISS, with the search for lower states, in our DFT code (180 atoms): 136 s on one H200.", "single points in HSE06, with the search for lower states, in our DFT code (180 atoms): 41 s on one H200."]}